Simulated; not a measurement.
{"fragment": "SiHCl3", "formula": "SiHCl3", "covered_by": "PF3*, 2 in the cell, or 1.7 a nm²", "face": "NiSi₂(111)", "about": "Part of a network of reactions for the thermal atomic layer deposition of NiSi2 on itself. The slab was cut from the crystal at rev-vdW-DF2's lattice (a = 5.437 Å), and is 10.9 Å thick, with its lowest 50% of atoms held and Si outermost. In rev-vdW-DF2 it had the lowest surface energy of 18 endings of 9 low-index faces that aren't polar, each in its smallest cell, at chemical potentials midway between those of the film's equilibria with its two neighbouring solids. In rev-vdW-DF2's tests of this slab with Cl, CO and an adatom, a finer k-mesh than the energies' moved an energy of adsorption by up to 0.02 eV (2.5%), a wider cell (where the site was the same) by 0.009 eV (1.1%), and more held layers by 0.01 eV (1.2%), where the percentages are of those energies' mean size.", "method": "Plane-wave PAW DFT in our DFT code. rev-vdW-DF2 made the structures and vibrations, from starts that learned potentials proposed, and r²SCAN+rVV10, optB88-vdW and RPBE are single points on those structures. optB88-vdW is close kin to rev-vdW-DF2, so their agreement shows little. RPBE has no dispersion, so it binds large fragments too weakly, to the slab and to each other. A star marks what is adsorbed. Energies are electronic, with no zero-point energy unless they say so. PET-MAD ran with D3 dispersion. The slab is Ni36Si72, with its lowest 54 atoms held, in a cell of 1.15 nm² by 30 Å, with a dipole correction. Its k-mesh is 2×2 shifted for structures and 3×3 shifted for energies, which are extrapolated from a Gaussian smearing of 0.2 eV. Each energy had a search for lower electronic states. rev-vdW-DF2's also tested for a magnet, and the other methods have spin only where it found one. In a bond or a structure the slab's atoms are marked (s) and the layer's (l), and z is from the slab's highest atom under the layer alone. Atoms count as bonded within 1.22 times the sum of their covalent radii plus 0.1 Å, and hollows of different stacking aren't told apart. Wavenumbers are with the slab held still, so by the reduced mass the stretch of a bond to one of its atoms is too low, by up to about half where that atom is much the lighter. The layer is held still too, so the stretch of a heavy atom's bond to one of its light atoms can be several times too low. The layer's copies are spectators, and whatever the equation names is added to them. Every structure has that same count, which stay whole on the slab but are arranged anew, and its energy is taken against the layer alone, as its own search arranged it, which needn't be the lowest way. What is added can squeeze the spectators into the rest of a small cell, which can cost more than on a wide face at this coverage. Only a metal atom that is added, bare or in a complex, may bond to spectators, and not if one of its ligands is their like. Any other bond to one counts as another species, and so as another step. Whether such a layer would form, or last at a process's temperature, isn't tested here.", "the_layer_alone_in_rev-vdW-DF2": {"copies_by_their_bonds": {"P to 1 Si": 2}}, "known_errors": ["Against 9 binding energies of H, O and small molecules on Ru, Rh and Ir, derived from measurements, the mean absolute error was 0.33 eV (29% of the mean size) in rev-vdW-DF2, 0.49 (43%) in r²SCAN+rVV10, 0.33 (29%) in optB88-vdW and 0.29 (25%) in RPBE. In rev-vdW-DF2, all of them were too strong. RPBE's error is mostly that of NH₃ and two alkanes, which it binds too weakly or not at all. In rev-vdW-DF2, 7 differences between them of over 0.2 eV (0.61 on average) were 25% off, and 100% had the right sign. So rev-vdW-DF2 missed our pass mark (0.2 eV and 25%, with differences under 50% off and 85% right in sign). Trends between faces are barely tested. No measured case had a halogen, a precursor or a large ligand, or was on Mo or a compound.", "That check is of clean faces. Among spectators only two values were checked, water's binding among O on Ru and CO's barrier to burning among O on Rh (with 0.44 of a layer, against the measured 0.5), and the mean absolute error was 0.18 eV (20% of the mean size) in rev-vdW-DF2, 0.33 (37%) in r²SCAN+rVV10, 0.18 (21%) in optB88-vdW and 0.27 (30%) in RPBE. These are too few for a pass.", "A lower arrangement may exist. A fragment that is no step's reactant has seldom had such a start.", "Of 161 random states and tops on covered faces, a search twice as long from another seed found one lower by over 0.1 eV for 29 (18%), by 1.12 eV at most, and only a higher one for 25. It found one for 1 of the 2 that had none.", "In 14 random cases with no spin in the narrower cells, VASP's r²SCAN+rVV10 gave the saddles' heights over their two ends within 0.008 eV of this program's on average (1.0% of their mean size), and 0.04 eV at worst."], "search": "The learned potential PET-MAD relaxed 56 starts, and then 32 changes to the lowest. The starts brought the free molecule down onto the layer or into a hole in it, or took its poses from the clean face, so a lower form may lie behind a barrier. Another learned potential relaxed the lowest again. DFT relaxed 4 of the proposed structures.", "reaction": "SiHCl3(g) → SiHCl3*", "its_energy_eV": {"covered": {"rev-vdW-DF2": -0.44, "r²SCAN+rVV10": -0.43, "optB88-vdW": -0.59, "RPBE": 0.22, "range": "0.81 eV, 193% of their mean size (0.16 eV without RPBE)", "signs": "differ, but only by RPBE's"}, "clean": {"rev-vdW-DF2": -0.39, "r²SCAN+rVV10": -0.41, "optB88-vdW": -0.5, "RPBE": 0.23}}, "rise_from_the_clean_face_eV": {"rev-vdW-DF2": -0.04, "r²SCAN+rVV10": -0.02, "optB88-vdW": -0.09, "RPBE": -0.01, "range": "0.08 eV, of values near zero (0.07 eV without RPBE)", "signs": "too near zero to tell"}, "in_rev-vdW-DF2": {"bonded": "it lies clear of the slab", "bonded_on_the_clean_face": "no bond to the slab", "bonds_to_the_slab_Å": "none, and the nearest contact is 3.86 Å", "own_bonds_Å": {"Cl1–Si2": 2.05, "Si2–H3": 1.48, "Si2–Cl4": 2.05, "Si2–Cl5": 2.05}, "bader_charge_e": -0.04, "bader_charges_e": {"Cl1": -0.74, "Si2": 2.8, "H3": -0.62, "Cl4": -0.74, "Cl5": -0.74}, "work_function_eV": {"the_layer_alone": 4.33, "with_it": 4.13}, "wavenumbers_cm-1": "11 14 15 38 41 42 162 163 232 465 561 562 766 767 2230", "to_the_nearest_spectators_Å": ["Cl4–F(l) 4.20", "Cl4–F(l) 4.62"], "structure_Å": "Cl1 0.00 0.00 3.27; Si2 0.00 -1.93 3.94; H3 -0.01 -1.94 5.41; Cl4 1.67 -2.90 3.26; Cl5 -1.67 -2.90 3.25; F(l) 4.56 -5.92 2.95; F(l) 0.01 -7.19 2.97"}, "run_times": ["a search for a fragment's layers with the learned potential PET-MAD (144 atoms): 3,262 s on 16 vCPUs (AMD EPYC).", "anneals by molecular dynamics, and relaxations with a learned potential, and not DFT (116 atoms): 118 s on one shared H100.", "relaxations with a learned potential, and not DFT, 2 runs (116 to 121 atoms): 2 to 3 s each on one shared H100.", "rev-vdW-DF2 relaxation of a slab in our DFT code, 8 runs (116 to 121 atoms): 98 to 564 s each on 16 vCPUs (AMD EPYC, Intel Xeon).", "rev-vdW-DF2 single point on a slab in our DFT code, with a search for lower electronic states, 4 runs (116 to 121 atoms): 29 to 408 s each on 16 vCPUs (AMD EPYC).", "a search for a fragment's poses with the learned potential PET-MAD (113 atoms): 843 s on 16 vCPUs (Intel Xeon).", "a search for a fragment's poses among spectators with the learned potential PET-MAD (121 atoms): 703 s on 16 vCPUs (Intel Xeon).", "r²SCAN+rVV10 single point on a slab in our DFT code, with a search for lower electronic states, 2 runs (116 to 121 atoms): 179 to 402 s each on 16 vCPUs (AMD EPYC, Intel Xeon).", "optB88-vdW single point on a slab in our DFT code, with a search for lower electronic states, 2 runs (116 to 121 atoms): 109 to 193 s each on 16 vCPUs (Intel Xeon).", "RPBE single point on a slab in our DFT code, with a search for lower electronic states, 2 runs (116 to 121 atoms): 42 to 116 s each on 16 vCPUs (AMD EPYC, Intel Xeon).", "rev-vdW-DF2 force constants of an adsorbate by finite differences in our DFT code (121 atoms): 808 s on 16 vCPUs (Intel Xeon)."]}